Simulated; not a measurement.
{"property": "core-level binding energies and their shifts (XPS)", "surface": "bare NiAl(110)", "species": "Cr(CO)6 (hexacarbonylchromium), after a reaction on the surface. It is split into C5CrO5 (bonded to the surface's Al and Ni) and CO (bonded to the surface's Ni). Within the adsorbate 1 Cr–C and 1 C–O bonds opened and 1 Cr–O bond formed.", "structure_from": "r²SCAN+rVV10 in our DFT code relaxed it, after a search with a learned potential. That search was for the whole adsorbate and met this product on the way, so other products may lie lower, and the barrier to it wasn't calculated. In that functional it lies at -1.89 eV from the clean slab and the free adsorbate.", "series": ["Core levels of the products of the adsorption of the metal carbonyls on bare NiAl(110), changing the metal", "Core levels of the products of the adsorption of Cr(CO)6 on bare silicides and aluminides, changing the compound"], "slab": "The slab was cut from the bulk crystal, with 4 atomic layers. The lowest 2 are held at the bulk's places. Here its cell has 32 Ni, 32 Al, Cr, 6 C and 6 O in all, on 0.92 nm², which makes 1.08 of the added species per nm².", "definition": "A binding energy is the energy that takes one electron out of that atom's core shell, with the other electrons relaxed and the nuclei held, as in the main line of an X-ray photoelectron spectrum (XPS). It counts from the Fermi level. For a shift from a gas, the clean face's work function is added. A shift is this line less the other, so that a positive one is a higher binding energy. Its initial-state part is the change in the depth of the shell's Kohn–Sham level without a hole, and its final-state part is the rest, which is negative where the hole is better screened. Satellites, multiplets and vibrations are left out.", "method": "Plane-wave PAW DFT in VASP 6.6.1, in r²SCAN, RPBE and PBEsol, all on that one structure, with a cutoff of 450 eV, real-space projectors, Gaussian smearing of 0.15 eV, a Γ-centred 3×3 mesh, and the Coulomb kernel cut off across the vacuum. The PAW files are Ni, Al_GW, Cr_sv, C and O. Each energy is the difference of two self-consistent total energies, with and without the hole (ΔSCF). The hole is spherical and has no spin, and the rest of the core is frozen. The runs have no spin. The electron goes to the Fermi level. Our own classical correction, for a charge and its mirror image with the calculated dipole, takes out the repulsion of the hole's periodic images. Charges are Bader's, from critic2, and count the hole's own. They're only a rough guide to a shift, since a hole makes its atom's basin swell, and the border between two atoms of one element moves easily. So a species' gain of Bader electrons overstates what the hole draws from the slab, most of all where its atom is bonded to the surface. A bond here is a distance within about 0.4 Å of the sum of two covalent radii.", "scale": "The calculation gives only differences, so each functional is made to match one measured line of each element, which no shift depends on: Cr 2p3/2 at 574.26 eV from the Fermi level in chromium (as given by NIST Technical Note 1289); O 1s at 539.9 eV in H2O gas (as given by Ozaki et al., 2016); C 1s at 290.84 eV in CH4 gas (as given by Wang and Chong, 2025); Al 2p3/2 at 72.7 eV from the Fermi level in aluminium (as given by Preobrajenski et al., 2021); Ni 2p3/2 at 852.8 eV from the Fermi level in NiAl (as given by Hsu et al., 1988).", "known_errors": "Our lab check was on faces of metals, clean and with atoms or small molecules. r²SCAN missed 19 measured shifts of the substrate's own top atoms by 0.07 eV on average, or 20% of their mean size (RPBE by 0.06 eV and PBEsol by 0.06 eV), and by 0.1 at most, and had the right sign in 15 of the 15 of 0.2 eV or more. It missed 34 binding energies by 0.20 eV on average, or 0.05% (RPBE by 0.26 eV and PBEsol by 0.27 eV), and by 0.7 at most. In a change of those from one species or surface to another it missed by 0.29 eV, or 23% of the changes' mean size. That met our own marks. It had no case like this one, with such a species on this sort of substrate, so these values' errors may be larger. A transition metal's own line in a compound is less sure: r²SCAN missed 6 measured shifts of Ti, Cr, Fe and Co between gases by 0.45 eV on average, or 18% (HSE06 by 0.30 eV). The scale of Cr and Al is set in a metallic crystal, and carries over to other materials less well. On such scales r²SCAN's binding energies of gases were off from measurements by -0.1 to +0.1 eV for Sn, -1.2 to -0.3 eV for Ti, -1.1 to -0.3 eV for Cr, +0.3 to +0.4 eV for Fe and +0.2 to +0.9 eV for Co (at most 0.3%), and no other element was tested. A distance between such a line and another element's has that error too, and shifts between like compounds should be surer. On the molecules by which we chose the PAW files, r²SCAN's shifts differed on average from those of all-electron PySCF, whose whole core relaxes, by 0.07 eV for Cr (1%; 2 molecules; 0.01 eV in the final-state part alone), 0.03 eV for O (2%; 8 molecules; 0.05 eV in the final-state part alone), 0.05 eV for C (1%; 10 molecules; 0.03 eV in the final-state part alone), 0.15 eV for Al (6%; 6 molecules; 0.09 eV in the final-state part alone) and 0.08 eV for Ni (8%; 3 molecules; 0.23 eV in the final-state part alone). In tests on Al, Cu or Ru, a line moved by 0.02 eV on average and 0.07 at most with the holes twice as far apart, at the same coverage (6 holes, in PBEsol); by 0.01 eV on average and 0.02 at most with a finer k-mesh (6 holes, in PBEsol); by 0.04 eV on average and 0.14 at most with a cutoff of 600 eV and exact projectors (6 holes, in r²SCAN). At the top of a tall species the holes' distance moved one by 0.11 eV. No thicker slab of a metal was tested. No shift of a surface species from a free molecule was checked against measurements, and such a one also has the error of the face's vacuum level. The lines are for this coverage, and include the field of the species in the other cells. In three PBEsol tests outside metals, a quarter of the coverage moved a line by 0.14 to 0.37 eV, or 14 to 27% of the species' change to the vacuum level. A line also depends on its structure: bonds 0.02 Å shorter moved one molecule's Hf 4f by 0.22 eV.", "not_calculated": "The lines of 2 further sorts of atom in or beside the species.", "substrate": {"about": "Its own lines are of a hole in a supercell of 128 atoms of the bulk crystal, at the slab's calculated lattice. The scales' crystals have lattices of their own, so even a pure metal's line can differ a little from the one that sets its scale.", "binding_energy_eV": {"Ni 2p3/2": {"r²SCAN": 852.87, "RPBE": 852.87, "PBEsol": 852.87}, "Al 2p3/2": {"r²SCAN": 72.42, "RPBE": 72.48, "PBEsol": 72.46}}, "clean_face's_work_function_eV": {"r²SCAN": 4.83, "RPBE": 4.62, "PBEsol": 4.81}, "work_function_with_the_species_in_r²SCAN_eV": 5.45}, "lines": [{"line": "Cr 2p3/2", "atom": "Cr1", "which_is": "Cr in C5CrO5, bonded to 5 C and O", "atoms_like_it_with_itself": 1, "bond_lengths_ang": {"C": [1.82, 1.88, 1.89, 1.9, 2.12], "O": [2.22]}, "height_over_the_clean_face's_outermost_heavy_atom_ang": 2.3, "binding_energy_eV": {"r²SCAN": 574.14, "RPBE": 574.22, "PBEsol": 574.18}, "shifts": [{"from": "free Cr(CO)6's Cr bonded to 6 C", "eV": {"r²SCAN": -2.7, "RPBE": -2.76, "PBEsol": -2.71}, "initial-state_part_in_r²SCAN_eV": -0.25, "final-state_part_in_r²SCAN_eV": -2.45}], "in_r²SCAN": {"bader_charge_without_and_with_the_hole_e": [1.23, 1.0], "species'_gain_of_bader_electrons_with_the_hole": 0.86, "correction_for_the_hole's_images_already_included_eV": -0.02}}, {"line": "O 1s", "atom": "O2", "which_is": "O in C5CrO5, bonded to Cr, and to 2 Al and Ni of the surface", "atoms_like_it_with_itself": 1, "bond_lengths_ang": {"Cr": [2.22], "surface Al": [1.81, 1.83], "surface Ni": [2.04]}, "height_over_the_clean_face's_outermost_heavy_atom_ang": 1.0, "binding_energy_eV": {"r²SCAN": 530.05, "RPBE": 530.05, "PBEsol": 530.26}, "shifts": [{"from": "free Cr(CO)6's O bonded to C", "eV": {"r²SCAN": -5.04, "RPBE": -5.01, "PBEsol": -4.83}, "initial-state_part_in_r²SCAN_eV": -2.13, "final-state_part_in_r²SCAN_eV": -2.91}], "in_r²SCAN": {"bader_charge_without_and_with_the_hole_e": [-1.55, -0.97], "species'_gain_of_bader_electrons_with_the_hole": 0.57, "correction_for_the_hole's_images_already_included_eV": 0.0}}, {"line": "C 1s", "atom": "C3", "which_is": "C in C5CrO5, bonded to Cr, and to 2 Ni and 2 Al of the surface", "atoms_like_it_with_itself": 1, "bond_lengths_ang": {"Cr": [2.12], "surface Ni": [1.86, 1.86], "surface Al": [2.06, 2.09]}, "height_over_the_clean_face's_outermost_heavy_atom_ang": 0.6, "binding_energy_eV": {"r²SCAN": 282.69, "RPBE": 282.86, "PBEsol": 283.1}, "shifts": [{"from": "free Cr(CO)6's C bonded to O and Cr", "eV": {"r²SCAN": -6.05, "RPBE": -5.75, "PBEsol": -5.65}, "initial-state_part_in_r²SCAN_eV": -2.19, "final-state_part_in_r²SCAN_eV": -3.86}], "in_r²SCAN": {"bader_charge_without_and_with_the_hole_e": [-1.68, -1.74], "species'_gain_of_bader_electrons_with_the_hole": 1.05, "correction_for_the_hole's_images_already_included_eV": 0.0}}, {"line": "C 1s", "atom": "C4", "which_is": "C in CO, bonded to O, and to Ni of the surface", "atoms_like_it_with_itself": 1, "bond_lengths_ang": {"O": [1.15], "surface Ni": [1.75]}, "height_over_the_clean_face's_outermost_heavy_atom_ang": 1.7, "binding_energy_eV": {"r²SCAN": 286.14, "RPBE": 285.97, "PBEsol": 286.18}, "shifts": [{"from": "free Cr(CO)6's C bonded to O and Cr", "eV": {"r²SCAN": -2.59, "RPBE": -2.64, "PBEsol": -2.57}, "initial-state_part_in_r²SCAN_eV": 0.12, "final-state_part_in_r²SCAN_eV": -2.71}], "in_r²SCAN": {"bader_charge_without_and_with_the_hole_e": [0.9, 0.2], "species'_gain_of_bader_electrons_with_the_hole": 1.12, "correction_for_the_hole's_images_already_included_eV": 0.0}}, {"line": "O 1s", "atom": "O5", "which_is": "O in CO, bonded to C", "atoms_like_it_with_itself": 1, "bond_lengths_ang": {"C": [1.15]}, "height_over_the_clean_face's_outermost_heavy_atom_ang": 2.9, "binding_energy_eV": {"r²SCAN": 532.33, "RPBE": 532.27, "PBEsol": 532.37}, "shifts": [{"from": "free Cr(CO)6's O bonded to C", "eV": {"r²SCAN": -2.76, "RPBE": -2.79, "PBEsol": -2.72}, "initial-state_part_in_r²SCAN_eV": -0.2, "final-state_part_in_r²SCAN_eV": -2.56}], "in_r²SCAN": {"bader_charge_without_and_with_the_hole_e": [-1.12, -0.71], "species'_gain_of_bader_electrons_with_the_hole": 1.04, "correction_for_the_hole's_images_already_included_eV": -0.01}}, {"line": "C 1s", "atom": "C6", "which_is": "C in C5CrO5, bonded to O and Cr", "atoms_like_it_with_itself": 4, "bond_lengths_ang": {"O": [1.14], "Cr": [1.88]}, "height_over_the_clean_face's_outermost_heavy_atom_ang": 3.9, "binding_energy_eV": {"r²SCAN": 285.71, "RPBE": 285.55, "PBEsol": 285.76}, "shifts": [{"from": "free Cr(CO)6's C bonded to O and Cr", "eV": {"r²SCAN": -3.02, "RPBE": -3.05, "PBEsol": -2.99}, "initial-state_part_in_r²SCAN_eV": -0.52, "final-state_part_in_r²SCAN_eV": -2.5}], "in_r²SCAN": {"bader_charge_without_and_with_the_hole_e": [0.95, 0.31], "species'_gain_of_bader_electrons_with_the_hole": 0.89, "range_of_the_like_atoms'_initial-state_shifts_from_this_one_eV": [-0.25, 0.17], "correction_for_the_hole's_images_already_included_eV": -0.02}}, {"line": "O 1s", "atom": "O7", "which_is": "O in C5CrO5, bonded to C", "atoms_like_it_with_itself": 4, "bond_lengths_ang": {"C": [1.15]}, "height_over_the_clean_face's_outermost_heavy_atom_ang": 2.9, "binding_energy_eV": {"r²SCAN": 531.93, "RPBE": 531.87, "PBEsol": 531.96}, "shifts": [{"from": "free Cr(CO)6's O bonded to C", "eV": {"r²SCAN": -3.16, "RPBE": -3.19, "PBEsol": -3.13}, "initial-state_part_in_r²SCAN_eV": -0.71, "final-state_part_in_r²SCAN_eV": -2.45}], "in_r²SCAN": {"bader_charge_without_and_with_the_hole_e": [-1.17, -0.75], "species'_gain_of_bader_electrons_with_the_hole": 0.81, "range_of_the_like_atoms'_initial-state_shifts_from_this_one_eV": [-0.17, 0.29], "correction_for_the_hole's_images_already_included_eV": -0.02}}, {"line": "Al 2p3/2", "atom": "Al8", "which_is": "surface Al bonded to 6 Ni and 4 Al, and to O and C of the species", "atoms_like_it_with_itself": 1, "bond_lengths_ang": {"Ni": [2.46, 2.55, 2.56, 2.61, 2.62, 2.8], "Al": [2.86, 2.87, 2.92, 2.99], "species O": [1.83], "species C": [2.09]}, "height_over_the_clean_face's_outermost_heavy_atom_ang": 0.1, "binding_energy_eV": {"r²SCAN": 73.03, "RPBE": 73.03, "PBEsol": 72.99}, "shifts": [{"from": "the substrate's own line", "eV": {"r²SCAN": 0.6, "RPBE": 0.55, "PBEsol": 0.53}, "initial-state_part_in_r²SCAN_eV": 0.51, "final-state_part_in_r²SCAN_eV": 0.09}], "in_r²SCAN": {"bader_charge_without_and_with_the_hole_e": [2.05, 1.08], "correction_for_the_hole's_images_already_included_eV": 0.0}}, {"line": "Ni 2p3/2", "atom": "Ni9", "which_is": "surface Ni bonded to 6 Al and 3 Ni, and to C of the species", "atoms_like_it_with_itself": 2, "bond_lengths_ang": {"Al": [2.36, 2.37, 2.4, 2.58, 2.6, 2.62], "Ni": [2.63, 2.86, 2.86], "species C": [1.86]}, "height_over_the_clean_face's_outermost_heavy_atom_ang": -0.1, "binding_energy_eV": {"r²SCAN": 852.94, "RPBE": 852.93, "PBEsol": 852.91}, "shifts": [{"from": "the substrate's own line", "eV": {"r²SCAN": 0.07, "RPBE": 0.05, "PBEsol": 0.04}, "initial-state_part_in_r²SCAN_eV": 0.21, "final-state_part_in_r²SCAN_eV": -0.14}], "in_r²SCAN": {"bader_charge_without_and_with_the_hole_e": [-1.16, -0.56], "range_of_the_like_atoms'_initial-state_shifts_from_this_one_eV": [0.0, 0.08], "correction_for_the_hole's_images_already_included_eV": 0.0}}, {"line": "Ni 2p3/2", "atom": "Ni10", "which_is": "surface Ni bonded to 6 Al and 4 Ni, and to C of the species", "atoms_like_it_with_itself": 1, "bond_lengths_ang": {"Al": [2.45, 2.5, 2.51, 2.52, 2.55, 2.55], "Ni": [2.83, 2.85, 2.87, 2.98], "species C": [1.75]}, "height_over_the_clean_face's_outermost_heavy_atom_ang": 0.0, "binding_energy_eV": {"r²SCAN": 853.82, "RPBE": 853.77, "PBEsol": 853.74}, "shifts": [{"from": "the substrate's own line", "eV": {"r²SCAN": 0.95, "RPBE": 0.89, "PBEsol": 0.87}, "initial-state_part_in_r²SCAN_eV": 0.96, "final-state_part_in_r²SCAN_eV": -0.01}], "in_r²SCAN": {"bader_charge_without_and_with_the_hole_e": [-1.31, -0.63], "correction_for_the_hole's_images_already_included_eV": 0.0}}, {"line": "Ni 2p3/2", "atom": "Ni11", "which_is": "surface Ni bonded to 6 Al and 4 Ni, and to O of the species", "atoms_like_it_with_itself": 1, "bond_lengths_ang": {"Al": [2.37, 2.38, 2.39, 2.41, 2.56, 2.62], "Ni": [2.7, 2.79, 2.88, 2.98], "species O": [2.04]}, "height_over_the_clean_face's_outermost_heavy_atom_ang": -0.2, "binding_energy_eV": {"r²SCAN": 852.34, "RPBE": 852.34, "PBEsol": 852.35}, "shifts": [{"from": "the substrate's own line", "eV": {"r²SCAN": -0.53, "RPBE": -0.53, "PBEsol": -0.52}, "initial-state_part_in_r²SCAN_eV": -0.3, "final-state_part_in_r²SCAN_eV": -0.23}], "in_r²SCAN": {"bader_charge_without_and_with_the_hole_e": [-1.29, -0.61], "correction_for_the_hole's_images_already_included_eV": 0.0}}], "agreement_of_the_functionals": {"shifts_whose_sign_they_agree_on": 10, "shifts_whose_sign_they_disagree_on": 0, "other_shifts_within_0.1_eV_of_zero_in_one_or_more": 1, "their_mean_span": "0.10 eV, or 4% of the shifts' mean size"}, "clean_face's_top_atoms'_binding_energies_in_r²SCAN_eV": ["Al bonded to 6 Ni and 4 Al, 0.0 Å deep: 72.25", "Ni bonded to 6 Al and 4 Ni, 0.2 Å deep: 852.50", "Al bonded to 8 Ni and 6 Al, 2.1 Å deep: 72.27", "Ni bonded to 8 Al and 6 Ni, 2.1 Å deep: 852.83"], "structure": {"about": "In Å, with z along the outward normal. The atoms with lines are numbered, and the rest of the species and the slab's nearest atoms follow.", "cell_ang": [[11.43, 0.0, 0.0], [-5.715, 8.082, 0.0], [0.0, 0.0, 21.0]], "atoms": ["Cr1 0.00 0.00 0.00", "O2 -0.42 1.75 -1.30", "C3 1.00 -0.78 -1.69", "C4 -3.03 3.26 -0.59", "O5 -2.88 3.20 0.54", "C6 -0.48 0.98 1.53", "O7 -2.82 -0.94 0.57", "Al8 1.04 1.22 -2.27", "Ni9 2.73 -0.77 -2.40", "Ni10 -3.30 3.32 -2.32", "Ni11 -0.32 3.38 -2.51", "C 0.37 -1.59 0.83", "O 0.62 -2.62 1.28", "O -0.76 1.58 2.46", "C -1.80 -0.57 0.17", "C 1.73 0.48 0.58", "O 2.75 0.69 1.06", "Al -1.83 1.25 -2.33", "Ni -0.73 -0.95 -2.35", "Al 1.03 -2.74 -2.34", "Al 3.97 -2.78 -2.37", "Al 3.91 -0.76 -4.46", "Al 1.03 3.27 -4.45", "Al 1.05 5.31 -2.33", "Al 3.95 1.30 -2.31", "Al -1.82 3.29 -4.40", "Ni 2.46 3.21 -2.56", "Al -4.72 1.26 -2.35", "Al -4.68 3.30 -4.42", "Ni 2.43 1.24 -4.40", "Al 1.01 -0.76 -4.32", "Ni -0.38 1.25 -4.46", "Ni 5.35 -0.75 -2.53", "Ni -0.38 5.27 -4.44", "Ni -6.12 3.30 -2.54", "Ni -3.26 5.28 -4.40", "Ni -3.23 1.32 -4.37", "Ni 2.39 7.32 -2.53", "Al -1.95 -2.91 -2.34"]}, "run_times": ["the ground state of a slab in VASP, in PBEsol and then RPBE and then r²SCAN (77 atoms): 1,494 s on 16 vCPUs (AMD EPYC).", "a core hole of a slab in VASP, in PBEsol and then RPBE and then r²SCAN, 11 runs (77 atoms): 937 to 1,872 s each on 16 vCPUs (AMD EPYC, Intel Xeon)."]}